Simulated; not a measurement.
{"formula": "Tm6UO12", "space_group": "R-3", "property": "elastic stiffness", "method": {"name": "r²SCAN, from the stresses under strains of about 1% with the atoms relaxed, at 0 K", "program": "our DFT code", "known_error": "In our tests of r²SCAN on semiconductors and insulators without moments, the bulk modulus was typically 6% from the measured one (167 crystals), and the shear modulus 4%, mostly too high (57)."}, "notes": ["The constants are the independent ones, in Voigt's notation, with x along a and y in the plane of a and b.", "The first three moduli are a polycrystal's, as Hill's means of Reuss's and Voigt's bounds, and they give the sound speeds and the Debye temperature. The hydrostatic bulk modulus is a single crystal's, in the limit of zero pressure. The minimum conductivity is Cahill's estimate of what vibrations alone would carry in the same solid fully disordered, at high temperature, and isn't the crystal's.", "An elastically stable crystal can still have unstable vibrations.", "With 4f held in the core, any softening from those electrons' order or their response to a strain is left out. In our tests on 19 such crystals of trivalent lanthanides, eight of them elements, the bulk modulus was typically 4% from the measured one.", "The values leave out spin–orbit coupling.", "The remaining notes are on the crystal's structure and ground state.", "Tm is calculated as trivalent, with its 4f electrons held in the core, so their moment and levels are left out. Its PAW file is pslibrary's, regenerated with an added f projector that was set by agreement with VASP.", "Tm's empty 4f level may really lie below the conduction band, and narrow the gap.", "Where empty 5f levels set the gap, that in r²SCAN can be far narrower than a hybrid functional's, and we haven't tested it against measurement.", "With spin–orbit coupling a gap in r²SCAN is usually too narrow, so it needn't be nearer the real one than the gap without.", "The ground state's values with spin–orbit coupling are our DFT code's without it, plus the changes that VASP finds in r²SCAN, since our DFT code can't add it with our PAW files that hold 4f electrons in the core."], "caution": "The crystal's structure or ground state is in some doubt; see the notes after the results.", "structure": {"cell": {"a": 9.787, "c": 9.18}, "sites": [["Tm", "18f", 0.0356, 0.2499, 0.6403], ["U", "3a", 0, 0, 0], ["O", "18f", 0.029, 0.2187, 0.3964], ["O", "18f", 0.0331, 0.1976, 0.8851]], "relaxed_in": "r²SCAN", "starting_structure": "a calculated one from the Open Quantum Materials Database"}, "values": {"bulk_modulus_GPa": 158, "shear_modulus_GPa": 66.3, "young_modulus_GPa": 175, "poisson_ratio": 0.32, "elastically_stable": true, "elastic_constants_GPa": {"C11": 251, "C12": 138, "C13": 94.6, "C33": 270, "C44": 74.2, "C14": -19.6, "C15": 6.9}, "density_g_per_cm3": 9.44, "hydrostatic_bulk_modulus_GPa": 158, "bulk_modulus_bounds_GPa": [158, 158], "shear_modulus_bounds_GPa": [62.1, 70.6], "universal_anisotropy_index": 0.68, "bulk_over_shear_modulus": 2.38, "young_moduli_along_x_y_z_GPa": [154, 154, 224], "linear_compressibilities_along_x_y_z_per_TPa": [2.02, 2.02, 2.29], "longitudinal_sound_speed_km_per_s": 5.11, "transverse_sound_speed_km_per_s": 2.65, "mean_sound_speed_km_per_s": 2.97, "debye_temperature_K": 372, "minimum_lattice_thermal_conductivity_W_per_m_K": 1.0}, "ground_state": {"method": "r²SCAN", "program": "our DFT code", "energy_above_hull_meV_per_atom": 0, "magnetic_order_without_4f_moments": "none"}, "notes_on_the_results": {"notes": ["The remaining notes are on the crystal's structure and ground state.", "The ground state's band edges weren't searched for again with spin–orbit coupling, so its gap with that may be too wide."]}, "run_times": {"this_property": ["Our DFT code, r²SCAN relaxation in a fixed cell for the elastic constants, 5 runs (19 atoms, 100 k-points): from 9 s (1 step) to 77 s (6 steps) on 16 vCPUs (AMD EPYC), summing to 4.7 min."]}}